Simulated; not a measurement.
{"formula": "PbMoO4", "space_group": "I4_1/a", "property": "the electronic and static permittivities, Born charges and optical vibrations at Γ", "method": {"name": "the dielectric response, starting from the crystal as relaxed in revPBE+D3", "program": "our DFT code", "run_in": "revPBE+D3", "as_run": ["Our DFT code calculated the response to a field and the vibrations at Γ by perturbation theory in revPBE+D3, for the relaxed crystal."], "by_quantity": ["birefringence: revPBE+D3, of the electrons alone, at long wavelengths; in size", "refractive index: revPBE+D3, of the electrons alone, at long wavelengths"], "in_general": "Perturbation theory gives the electronic permittivity and, except in most magnets, the Born charges. Where it can't take the ground state's functional, another stands in. Harmonic vibrations give the ions' part. Against measurements, r²SCAN's electronic permittivity was typically 5% off (HSE06's 2%), at worst 31% high or 66% low, and the top frequency 3%. Across 120 crystals, r²SCAN's static permittivity was typically 4% off below 20, and 21% above. Our DFT code gives the electrons' response and force constants. A repeat uses VASP. Our own scripts take slopes where runs give only forces or Berry phases, impose symmetry and sum rules, find the modes, and apply Gonze and Lee's formulas."}, "notes": ["Our DFT code calculated the response to a field and the vibrations at Γ by perturbation theory in revPBE+D3, for the relaxed crystal."], "caution": "Some of these results are doubtful; see the notes after them.", "structure": {"origin_choice": 2, "cell": {"a": 5.471, "c": 12.229}, "sites": [["Pb", "4a", 0, 0.25, 0.125], ["Mo", "4b", 0, 0.25, 0.625], ["O", "16f", 0.1365, 0.0149, 0.7056]], "relaxed_in": "revPBE+D3", "starting_structure": "a measured one from the Crystallography Open Database"}, "values": {"electronic_permittivity": 5.12, "static_permittivity": 27.5, "refractive_index": 2.262, "birefringence": 0.093, "lowest_optical_vibration_at_Γ_in_cm⁻¹": 59, "highest_vibration_at_Γ_without_the_longitudinal_shift_in_cm⁻¹": 863, "highest_vibration_at_Γ_with_the_longitudinal_shift_in_cm⁻¹": 871}, "notes_on_the_results": {"notes": ["Electronic permittivity ε∞, with the ions held: 5.26 in the plane of a and b and 4.84 along c, with a mean of 5.12. Well below the gap and above the vibrations, the mean gives a refractive index of 2.262, and the birefringence is 0.093, with the lower index for a field along c.", "Born charges in e, as means over directions: Pb +3.94, Mo +4.72, O −2.16 (principal values −4.15, −1.53 and −0.81).", "Static permittivity, with the ions free and the cell held: 26.8 in the plane of a and b and 29.0 along c, with a mean of 27.5. Of the 22.4 that the ions add to the mean, 12.7 comes from the vibration at 84 cm⁻¹ (kinetic energy 40% Pb, 31% Mo and 29% O) and 7.21 from that at 66 cm⁻¹ (43% Pb, 35% Mo and 21% O). The polar vibrations' mean frequency, weighted by what each adds and taken over inverse squares, is 80 cm⁻¹.", "Optical vibrations at Γ, without the longitudinal shift, run from 59 to 863 cm⁻¹, and number 33. The lowest one's kinetic energy is 97% Pb, and the highest one's 100% O. With the field that a long polar wave brings, the highest frequency in any direction is 871 cm⁻¹, and that vibration's kinetic energy is 79% O and 21% Mo."], "on_the_method": {"caveats": ["D3's coefficients change steeply with this crystal's size, which may have given it a false cell, energy, modulus or magnetic order."]}}, "run_times": {"this_calculation": ["Our DFT code, revPBE+D3 DFPT Γ-point phonons, permittivity and Born charges with their ground state (12 atoms, 75 k-points, 144-point k-mesh for the field's response in a reduced basis): 3.0 min on 16 vCPUs (Intel Xeon)."]}}